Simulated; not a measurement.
{"formula": "Ba2MgAu3Sb4", "space_group": "P-4m2", "property": "optical response and colour of a metal", "method": {"name": "r²SCAN+rVV10", "program": "dft", "known_error": "In our tests on 21 metals, its reflectance near 633 nm missed the measured one by 4 percentage points in the median, but by 19 to 28 in copper, TiN and AuAl₂, and in an earlier test by 38 in VN."}, "notes": ["The spectrum is that of independent particles, without local fields or spin–orbit coupling. The free electrons' damping isn't calculated, but taken as 0.1 eV. The transitions between bands are smeared by 0.1 eV, and their lifetimes, which would smooth peaks and dips, are left out.", "A reflectance is a flat surface's at normal incidence, and the colour is that of its mirror reflection in daylight. They and ε are means over polarisations. The film is free-standing and has that mean ε, and the sunlight is AM1.5G. The sphere is far smaller than the wavelength, and a value for a range is a mean over photon energy.", "r²SCAN+rVV10 puts the filled d bands of Au too high, so any transitions from them begin too low, in a true metal by some tenths of an eV.", "The lowest plasmon is taken as the first energy at which ε₁ rises through zero with an ε₂ under 2, or under 5 if that zero is sharp. The strongest peak of energy loss can lie far higher. Over 8 eV ε₁ often grazes zero, so the plasmon can be many eV wide, and another zero could have counted. Its energy hasn't been tested against measurement."], "structure": {"cell": {"a": 4.834, "c": 11.521}, "sites": [["Ba", "2g", 0, 0.5, 0.2557], ["Mg", "1a", 0, 0, 0], ["Au", "1b", 0.5, 0.5, 0], ["Au", "2g", 0, 0.5, 0.6287], ["Sb", "1c", 0.5, 0.5, 0.5], ["Sb", "1d", 0, 0, 0.5], ["Sb", "2g", 0, 0.5, 0.8643]], "relaxed_in": "r²SCAN+rVV10", "starting_structure": "a calculated one from the Alexandria database"}, "values": {"unscreened_plasma_energy_of_free_electrons_eV": 3.91, "least_unscreened_plasma_energy_over_polarisations_eV": 0.77, "polarisation_of_plasmon_and_onset": "across c", "lowest_plasmon_eV": 11.51, "interband_onset_eV": null, "reflectance_percent": {"450 nm": 46, "550 nm": 46, "633 nm": 42, "650 nm": 41}, "permittivity_at_633_nm": {"ε1": 9.4, "ε2": 14}, "interband_ε2": {"0.5 eV": 22, "0.75 eV": 12, "1 eV": 8.9, "1.25 eV": 8.1, "1.5 eV": 11, "2 eV": 14, "3 eV": 16, "5 eV": 6.8}, "colour_CIELAB": {"L*": 73, "a*": -2, "b*": -1, "C*": 3}, "sunlight_absorbed_by_an_opaque_piece_percent": 51, "daylight_through_a_10_nm_film_percent": 27, "width_of_hyperbolic_range_eV": 0.8, "absorption_of_a_small_sphere_in_water_um2_per_um3": {"400 to 700 nm": 13, "700 to 1350 nm": 8.2}, "mean_interband_ε2_from_800_to_2500_nm": 11}, "ground_state": {"method": "r²SCAN+rVV10", "program": "dft", "energy_above_hull_meV_per_atom": 53, "magnetic_order": "none"}, "notes_on_the_results": {"notes": ["The free electrons' plasma energy is 3.91 eV (4.8 across c and 0.8 along c). The plasmon is given for light polarised across c, where the crystal conducts best. That polarisation's ε₁ first rises through zero at 1.33 eV, but with an ε₂ of 8.5 that is too damped to count as a plasmon. The lowest zero that is sharp, or has little loss, is the plasmon at 11.51 eV.", "Up to 8 eV, the mean ε₂ of the transitions between bands has a local peak of 16 at 2.3 eV. For light polarised across c, the ε₂ of the transitions between bands is already over 1 at 0.3 eV, the lowest energy that is looked at, so no onset is given. A clear window, in which it stays under 1 just above the plasmon, is looked for only where the plasmon lies under 5 eV.", "At 633 nm, depending on the polarisation, it reflects 39% across c and 48% along c, a contrast of 9 points.", "Between 0.5 and 5 eV, a small sphere of it in water absorbs with its most prominent peak at 1.21 eV, where its cross-section for each volume is 11 μm² per μm³ and ε is −3.3 + 8.1i for the polarisation that absorbs most. By 5 eV that cross-section has risen further, to 75. The sphere's plasmon needs ε₁ near −3.5 and a small ε₂.", "From 0.3 eV, the lowest energy that is looked at, to 1.10 eV the crystal is hyperbolic: ε₁ is negative for one polarisation and positive for another, and in both larger in size than ε₂. The loss matters least at 0.65 eV, where ε is −47 + 25i across c and 19 + 10i along c. Its upper end is set by the negative ε₁, and just beyond it ε is −7.6 + 7.9i across c."]}, "run_times": {"this_property": ["r²SCAN+rVV10 single point with independent-particle optics (10 atoms, 256 k-points, 128-point k-mesh for the optics, 159 bands, k·p interpolation between the k-points): 2.5 min on 4 vCPUs (AMD EPYC)."]}}